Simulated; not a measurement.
{"formula": "SrAg2MgF6", "space_group": "P2_1/c", "property": "electric field gradients and quadrupole couplings", "method": {"name": "r²SCAN", "program": "dft", "known_error": "In our tests on 74 crystals, 83 quadrupole couplings of various elements lay typically 10% from the measured ones, and within 25% four times in five, though small ones can be far off."}, "notes": ["The gradients are for atoms at rest. Vzz is the tensor's principal value of largest size. A coupling is the size of eQVzz/h, for the isotope's tabulated quadrupole moment Q (Stone, IAEA, INDC(NDS)-0833, 2021). A site's number counts its element's sites in the structure's order.", "The remaining notes are on the crystal's structure and ground state.", "r²SCAN puts Cu's and Ag's filled d levels too high, so such a compound's gap is typically 1 to 2 eV too narrow, and can close."], "caution": "Some of these results are doubtful; see the notes after them.", "values": {"sites": {"Ag": {"Vzz_1e21_V_per_m2": -4.1, "asymmetry": 0.57}, "Sr": {"Vzz_1e21_V_per_m2": 3.34, "asymmetry": 0.43, "isotope": "87Sr", "quadrupole_coupling_size_MHz": 24.7, "highest_NQR_line_MHz": 4.05}, "Mg": {"Vzz_1e21_V_per_m2": -0.47, "asymmetry": 0.9, "Vzz_axis": "towards a neighbouring F", "isotope": "25Mg", "quadrupole_coupling_size_MHz": 2.26, "highest_NQR_line_MHz": 0.608}, "F1": {"Vzz_1e21_V_per_m2": -2.74, "asymmetry": 0.75}, "F2": {"Vzz_1e21_V_per_m2": 1.45, "asymmetry": 0.73}, "F3": {"Vzz_1e21_V_per_m2": 2.33, "asymmetry": 0.55}}}, "structure": {"cell": {"a": 5.778, "b": 5.971, "c": 10.028, "beta": 124.09}, "sites": [["Ag", "4e", 0.2703, 0.0556, 0.7509], ["Sr", "2a", 0, 0, 0], ["Mg", "2d", 0.5, 0, 0.5], ["F", "4e", 0.1578, 0.0559, 0.2779], ["F", "4e", 0.2839, 0.6774, 0.0599], ["F", "4e", 0.4027, 0.2238, 0.0712]], "relaxed_in": "r²SCAN", "starting_structure": "a calculated one from the Alexandria database"}, "ground_state": {"method": "r²SCAN", "program": "dft", "energy_above_hull_meV_per_atom": 65, "magnetic_order": "none"}, "notes_on_the_results": {"notes": ["Where the asymmetry is near 1, Vzz's sign and axis say little."]}, "run_times": {"this_property": ["r²SCAN single point with electric field gradients (20 atoms, 140 k-points): 10 s on 16 vCPUs (AMD EPYC)."]}}